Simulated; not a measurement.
{"film": "amorphous In–Ga oxide (In:Ga = 1:5)", "defect": "an oxygen vacancy", "method": "Plane-wave PAW DFT in VASP 6.6.1, with the potentials In_d, Ga_d_GW, Zn, O and H, at 450 eV, in a periodic amorphous cell of about 72 metal atoms, made self-consistent at the one k-point (¼, ¼, ¼). Each run begins with a rough one in PBEsol, which in a charged cell gives a BRMIX warning, as it starts from neutral atoms. Every run is a single point at a structure that r²SCAN relaxed in our DFT code, in a cell that a learned potential had quenched. A defect's structure is a minimum from a search about one site. It needn't be the lowest there, nor its charge the stable one. The cell has one defect for about 100 O, and a uniform background cancels any charge. Its O are matched to the perfect film's by the least movement, which also names any vacant site, and a distance from the defect is from the nearest of that site and its H. r²SCAN and LAK are meta-GGAs, and HSE06 is a screened hybrid. A quadrupole coupling, as NMR sees it, is C_Q = eQV_zz/h, where V_zz is the largest principal value in size of the electric field gradient at the nucleus, with the atoms at rest and no spin. η is that tensor's asymmetry, from 0 to 1, and near 1 the sign of C_Q means little. Q is 2.85783 for ²H, −25.58 for ¹⁷O, 772 for ¹¹⁵In, 107 for ⁷¹Ga and 122 for ⁶⁷Zn, in mb (Pyykkö, Mol. Phys. 116, 1328, 2018), the last good to 8%. The cores are frozen, so their polarisation is left out. The atoms described are any H, any hydroxyl's O, the nearest metal to any H on metal and, where electrons are trapped, the nearby metal or pair of metals whose spheres gain most s electrons in r²SCAN. Beside an H, those must also match the metals that hold the electrons in our DFT code. If that leaves no O or no metal, the most changed one is added, which is that within 4 Å whose 1s level the defect moves most, up or down. In, Ga and Zn count as bonded to O within 2.65, 2.35 and 2.5 Å, and to H within 2.45, 2.2 and 2.25, and H to O within 1.3.", "film's_making": "The film is modelled by 8 cubic, periodic and stoichiometric cells of 180 atoms, with no surface and no hydrogen of their own. A learned potential cooled each from a melt, at 10 K/ps from 1,900 to 700 K, at no pressure. r²SCAN relaxed the cells to zero pressure, though a cube keeps a shear stress of about 1 GPa, and aged them: it put a vacancy (neutral, and +2) or a proton at each O, or a hydride beside each metal atom, relaxed, undid that and relaxed again, and kept any form that was over 0.04 eV lower with no O–O or metal–metal bond. A wider search can still find lower ones. A sputtered or ALD film isn't made so, and its structure may differ.", "known_errors": "Against PySCF's r²SCAN with all electrons in 11 small molecules, the gradients at In, Ga and Zn were on average 10 to 12% too small with the usual potentials, and 2 to 4% with semicore ones, which free the next s and p shells. With either they were about 4% too small at O, and 3% too large at H. In four cells of amorphous InGaZnO₄, semicore potentials raised In's by 10%, Ga's by 9% and Zn's by 4%. No value here is corrected for that. In five defects' cells with the usual potentials, a cutoff of 600 eV or four k-points moved an element's in r²SCAN by under 1% on average. No larger cell was tried, and no second code has repeated a film.", "lab_check": "Against seven measured couplings of Zn, Ga and O in crystalline oxides and hydroxides, r²SCAN's median miss was 20%, which misses our bar of 15%, LAK's 20% and HSE06's 18%. r²SCAN's were 20 to 26% too small at three Ga, 43% at the one Zn, and up to 17% too large at three O. With semicore potentials, which we tried afterwards, its median miss was 18%. We found none at In or H, or in a film.", "series": "Quadrupole couplings: oxygen vacancies in amorphous In–Ga oxide (In:Ga = 1:5)", "cell": {"name": "cell 2, site 98", "atoms_with_no_defect": "In12 Ga60 O108", "side_Å": 12.98, "film's_density_g/cm³": 5.5}, "charge": "0", "metals_about_the_vacant_site_in_the_perfect_film": "Ga3", "atoms_within_4_Å_of_the_defect_or_described_below,_by_their_numbers_in_this_cell,_xyz_in_Å": "the vacant site: 0.00 0.00 0.00; Ga 38: -0.87 -0.76 0.91; O 77: 1.76 0.25 0.41; Ga 66: -0.60 -0.87 -1.51; Ga 62: 0.95 1.90 0.22; O 81: -0.44 0.00 2.57; O 178: -2.56 0.43 0.51; O 161: -1.27 0.79 -2.23; O 95: -0.65 2.90 -0.10; O 79: 0.23 -2.81 -1.09; O 72: 0.75 -1.08 -2.86; O 82: -1.02 -2.54 1.59; O 119: 1.45 1.41 -2.44; Ga 41: -2.16 2.16 0.86; O 133: 0.97 2.47 1.99; Ga 36: 3.17 -0.01 1.55; Ga 67: 2.06 -2.83 -1.01; Ga 21: 2.49 -0.20 -2.71; Ga 44: -0.10 1.54 -3.46; O 156: -1.70 -2.06 -2.69; O 104: 2.35 2.98 -0.38", "nuclei": [{"nucleus": "¹⁷O of atom 104", "is": "the most changed O within 4 Å", "neighbours_(and_how_many_O_each_metal_has)": "Ga at 1.86 Å (5 O), Ga at 1.87 Å (4 O), Ga at 1.90 Å (5 O)", "from_the_defect_Å": 3.82, "in_the_perfect_film": "Ga at 1.88 Å (5 O), Ga at 1.91 Å (5 O), Ga at 1.95 Å (5 O)", "moved_from_there_Å": 0.3, "in_the_perfect_film_in_r²SCAN": {"C_Q_MHz": 4.26, "η": 0.47}, "C_Q_MHz": {"r²SCAN": 5.09, "LAK": 4.78, "HSE06": 5.28}, "η": {"r²SCAN": 0.53, "LAK": 0.56, "HSE06": 0.52}}, {"nucleus": "⁷¹Ga of atom 38", "is": "a metal with a share of the trapped electrons", "neighbours": "O at 1.88, 1.91 and 2.11 Å; nearest metal Ga at 2.44 Å", "from_the_defect_Å": 1.47, "in_the_perfect_film": "O at 1.83, 1.85, 1.87 and 1.97 Å; nearest metal Ga at 3.08 Å", "moved_from_there_Å": 0.52, "s_electrons_gained_in_r²SCAN": 0.14, "in_the_perfect_film_in_r²SCAN": {"C_Q_MHz": 18.4, "η": 0.79}, "C_Q_MHz": {"r²SCAN": -34.0, "LAK": -35.6, "HSE06": -35.5}, "η": {"r²SCAN": 0.95, "LAK": 0.91, "HSE06": 0.93}}, {"nucleus": "⁷¹Ga of atom 66", "is": "a metal with a share of the trapped electrons", "neighbours": "O at 1.92, 1.93, 2.00 and 2.15 Å; nearest metal Ga at 2.44 Å", "from_the_defect_Å": 1.85, "in_the_perfect_film": "O at 1.88, 1.90, 1.92, 1.96 and 2.02 Å; nearest metal Ga at 2.77 Å", "moved_from_there_Å": 0.18, "s_electrons_gained_in_r²SCAN": 0.11, "in_the_perfect_film_in_r²SCAN": {"C_Q_MHz": 22.3, "η": 0.31}, "C_Q_MHz": {"r²SCAN": -25.6, "LAK": -27.3, "HSE06": -26.8}, "η": {"r²SCAN": 0.92, "LAK": 0.87, "HSE06": 0.89}}], "other_atoms_within_4_Å": {"columns": "the atom (and its neighbours), its distance from the defect in Å, C_Q in MHz in the perfect film in r²SCAN, the same here in r²SCAN, LAK and HSE06, and η here in r²SCAN", "rows": ["O 77 (Ga2, was Ga3) 1.82 -3.83 -6.73 -6.47 -6.94 0.51", "Ga 62 (4 O, was 5 O) 2.13 14.9 -20.1 -20.1 -21.2 0.69", "O 81 (InGa2) 2.61 4.31 5.01 4.66 5.24 0.76", "O 178 (Ga3) 2.65 7.40 6.69 6.37 6.87 0.58", "O 161 (Ga3) 2.69 5.65 5.03 4.66 5.19 0.23", "O 95 (Ga3) 2.98 6.21 7.13 6.81 7.27 0.28", "O 79 (InGa3, was InGa2) 3.02 5.74 -3.97 -3.90 -4.11 0.65", "O 72 (Ga3) 3.15 3.68 3.56 3.41 3.65 0.24", "O 82 (InGa2) 3.17 5.45 5.11 4.65 5.37 0.37", "O 119 (Ga3) 3.17 3.70 3.77 3.56 3.92 0.79", "Ga 41 (4 O) 3.18 11.8 -20.2 -20.4 -21.3 0.18", "O 133 (InGa2) 3.32 4.98 4.73 4.43 4.89 0.40", "Ga 36 (4 O) 3.53 -13.0 -16.7 -16.8 -17.5 0.04", "Ga 67 (4 O) 3.64 20.9 -19.9 -20.0 -20.8 0.81", "Ga 21 (5 O) 3.69 -17.6 -14.8 -14.9 -15.4 0.55", "Ga 44 (4 O) 3.79 9.1 7.5 7.5 7.9 1.00", "O 156 (Ga3) 3.79 5.28 4.93 4.67 5.07 0.39"]}, "run_times": ["r²SCAN ground state, with core levels and field gradients, in VASP, 2 runs (179 to 180 atoms): 617 to 622 s each on 16 vCPUs (AMD EPYC, Intel Xeon).", "LAK ground state, with core levels and field gradients, in VASP (179 atoms): 553 s on 16 vCPUs (Intel Xeon).", "HSE06 ground state, with core levels and field gradients, in VASP (179 atoms): 3,569 s on 16 vCPUs (AMD EPYC)."]}